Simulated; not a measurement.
{"formula": "NbVMo14", "space_group": "Cmmm", "property": "orbital make-up of the electronic states", "method": {"name": "r²SCAN, with Löwdin's projections of the states", "program": "our DFT code", "known_error": "In our tests on 61 crystals, our DFT code and VASP agreed within 0.05 eV on a centre and 1 point on a share nine times in ten, but another choice of orbitals often changes a share by 10 to 60% of itself, and typically moves a centre by 0.1 eV, or by 0.3 for an early metal's d and 0.7 for a metal's p."}, "notes": ["Our DFT code projects the states on free atoms' orbitals, made orthogonal by Löwdin's method, and our own script averages over energy, so counts and shares are approximate.", "A shell's centre is the mean energy of the middle 80% of its filled states, over all its element's atoms, and its marks are the means around their 10% and 90% points. Its count includes its share of the bonds, so a formally empty shell has one too.", "Energies are from the Fermi level, and states are counted down to −17 eV. A shell may have gaps between its marks, so its centre is a mean and needn't be a level. Weight in a distant band can pull a mark far out, and the centre too.", "Densities of states are of both spins, and are converged to about 5%, except beside narrow peaks and in dips. Those at the Fermi level are averaged over about 0.1 eV, so beside a steep edge they take in its tail.", "The rest of the states lies in shells that aren't named, such as most elements' outer s, or in no orbital, as between the atoms. Most metals' empty p shells aren't projected on, so their neighbours' counts and shares take in part of that weight."], "structure": {"cell": {"a": 6.295, "b": 8.911, "c": 8.906}, "sites": [["Nb", "2a", 0, 0, 0], ["V", "2b", 0.5, 0, 0], ["Mo", "2c", 0.5, 0, 0.5], ["Mo", "2d", 0, 0, 0.5], ["Mo", "4e", 0.25, 0.25, 0], ["Mo", "4f", 0.25, 0.25, 0.5], ["Mo", "8n", 0, 0.2511, 0.2495], ["Mo", "8o", 0.2523, 0, 0.251]], "relaxed_in": "r²SCAN", "starting_structure": "a calculated one from the Alexandria database"}, "values": {"filled_shells": {"Nb 4d": {"electrons_per_atom": 4.2, "centre_eV": -2.62, "lower_mark_eV": -4.5, "upper_mark_eV": -0.9}, "V 3d": {"electrons_per_atom": 3.8, "centre_eV": -1.85, "lower_mark_eV": -3.7, "upper_mark_eV": -0.6}, "Mo 4d": {"electrons_per_atom": 5.2, "centre_eV": -2.82, "lower_mark_eV": -4.6, "upper_mark_eV": -1.0}}, "states_at_the_fermi_level_per_eV_per_atom": 0.49, "mean_states_per_eV_per_atom_in_ranges_from_the_fermi_level": {"−1.5 to 0 eV": 0.77, "−0.3 to 0 eV": 0.51, "0 to 0.3 eV": 0.57, "0 to 1.5 eV": 0.88}, "shares_at_the_fermi_level_percent": {"Mo 4d": 75, "V 3d": 7, "Nb 4d": 4, "the rest": 14}, "states_at_the_fermi_level_per_eV_per_atom_of_its_element": {"Nb 4d": 0.3, "V 3d": 0.57, "Mo 4d": 0.42}}, "ground_state": {"method": "r²SCAN", "program": "our DFT code", "energy_above_hull_meV_per_atom": 5, "magnetic_order": "none"}, "notes_on_the_results": {"notes": ["Within 1.5 eV of the Fermi level the density of states, per eV and atom and averaged over about 0.1 eV, is highest (1.48) at the lower end of that range. Within 1.5 eV of the Fermi level it is lowest (0.42) at −0.35 eV."]}, "run_times": {"this_property": ["Our DFT code, r²SCAN single point with density of states (16 atoms, 196 k-points, 1,352-point k-mesh for the density of states): 47 s on 16 vCPUs (AMD EPYC)."]}}